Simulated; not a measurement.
{"formula": "MgCo2", "space_group": "P6_3/mmc", "property": "vacancy", "of": {"defect": "Mg vacancy", "ends_as": "Co on Mg's site beside a vacancy of Co", "charge": 0}, "method": {"name": "r²SCAN supercell, relaxed in a fixed cell", "program": "dft", "known_error": "In 25 pure metals the vacancy's energy was 0.3 eV from the measured one on average and up to 1.1 eV off; no alloy or metallic compound was checked, and of magnetic compounds only two oxides, whose O vacancies were 0.3 and 0.9 eV too high."}, "notes": ["It is in a ferromagnetic supercell of 96 atoms that repeats every 9.6 Å.", "The remaining notes are on the crystal's structure and ground state.", "r²SCAN puts the magnetic metals Cr, Fe and Co too low in energy beside many of their compounds, so one that has been made can seem unstable, most of all where that element is among its competing phases.", "r²SCAN can give a metal moments that are too large, or that the real one lacks, and can choose the wrong order."], "caution": "Some of these results are doubtful; see the notes after them.", "values": {"formation_energy_with_its_atom_put_in_its_element_eV": 1.93, "the_same_with_no_atom_moved_eV": 2.4, "element_as": "hcp Mg (space group P6_3/mmc)", "change_of_net_moment_muB": 0.8}, "structure": {"cell": {"a": 4.82, "c": 7.868}, "sites": [["Mg", "4f", "1/3", "2/3", 0.0621], ["Co", "2a", 0, 0, 0], ["Co", "6h", 0.8305, 0.661, 0.25]], "relaxed_in": "r²SCAN", "starting_structure": "a calculated one from the Materials Project"}, "ground_state": {"method": "r²SCAN", "program": "dft", "energy_above_hull_meV_per_atom": 24, "magnetic_order": "ferromagnetic"}, "notes_on_the_results": {"notes": ["Relaxing moves the nearest atoms: 12 Co by 0.02 to 2.59 Å inwards; 4 Mg by 0.05 Å inwards on average. That counts only the distance from the site, and the whole move is up to 3.00 Å. One Co atom moves into the empty site and leaves its own, so the defect is an antisite beside a vacancy of Co. The distances that shorten by 0.4 Å or more, to under 3.6 Å, are 2 Co–Co from 5.38 to 2.61 Å, 1 Co–Mg from 4.41 to 2.81 Å, 1 Co–Mg from 5.58 to 2.83 Å, 2 Co–Co from 4.16 to 2.72 Å, 2 Co–Co from 4.81 to 2.74 Å and 2 Co–Co from 4.18 to 2.83 Å.", "The vacancy is set against the supercell relaxed without it, which lies 0.04 eV under the undistorted crystal. A learned potential (PET-OMat) gave DFT its first guess, and found no other low minimum by pushing the atoms around this vacancy. The potential also relaxed nearby atoms of other elements into the empty site. Only its lowest result was a further starting structure for DFT, with one Co moved in from 2.8 Å away. That led to the lowest form. Its lead over the other forms may include the crystal's own gain. A form with the site still empty could persist behind a barrier, which wasn't calculated. Such a search can miss a still lower form. Also relaxed: the same site from its first guess, 0.42 eV higher (its largest move is Mg's 0.14 Å).", "The crystal lies above a mixture that has elemental Mg, so Mg's chemical potential in it may be above the element's, which would raise the energy by as much.", "The remaining notes are on the crystal's structure and ground state.", "Another structure of this formula, in space group P6_3/mmc too but with its atoms arranged differently, lies 5 meV per atom below the crystal."]}, "run_times": {"this_property": ["The learned potential PET-OMat, relaxations of a supercell with a vacancy (95 atoms, 1 defect position): 42 s on 16 vCPUs (Intel Xeon).", "r²SCAN relaxation in a fixed cell (95 atoms, 18 k-points, spin-polarised, 5 steps): 7.1 min on 16 vCPUs (Intel Xeon).", "r²SCAN single point, 3 runs (spin-polarised): from 21 s (12 atoms, 1,152 k-points) to 12 min (95 atoms, 18 k-points) on 16 vCPUs, summing to 21 min.", "r²SCAN single point (12 atoms, 144 k-points, spin-polarised): 14 s on 4 vCPUs (Intel Xeon).", "r²SCAN relaxation in a fixed cell, 2 runs (18 k-points, spin-polarised): 21 min (95 atoms, 6 steps) and 40 min (96 atoms, 11 steps) on 16 vCPUs (Intel Xeon).", "r²SCAN single point, 2 runs (95 atoms, 18 k-points, spin-polarised): 8.1 to 27 min each on 16 vCPUs (Intel Xeon).", "r²SCAN single point, 2 runs (144 k-points, spin-polarised): 22 min (96 atoms) and 77 min (95 atoms) on 32 vCPUs (Intel Xeon).", "Together these used 86 vCPU-hours.", "Its runs, timed or not, include those on the perfect crystal, but not any shared ones behind its element's energy.", "Besides those, the learned potential PET-OMat, relaxations with an atom of another element moved into the empty site: 14 min on 16 vCPUs (AMD EPYC), for 64 vacancies at once."]}}